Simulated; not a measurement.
{"formula": "AgIn3P2Se2", "space_group": "P-4m2", "property": "Seebeck coefficient against doping and temperature", "of": {"carriers": "holes"}, "method": {"name": "Boltzmann equation at a constant relaxation time, on HSE06's bands with spin–orbit coupling, as our own script fitted them to its levels and r²SCAN's", "program": "The DFT code and BoltzTraP2 26.3.1", "known_error": "In our tests on 16 doped crystals with gaps under 1 eV in r²SCAN, it missed 66 measured coefficients by 20 μV/K in the median, and nine in ten by under 70. Our checks add no k-points between the lines that a note describes, so a value can occasionally be off by several times what they show, above all where many bands cross near an edge, as in a supercell."}, "notes": ["Each mass is that of one parabolic band with as many holes and the same conductivity or Seebeck coefficient.", "The values without an axis are for grains of all orientations side by side.", "While one sign of carrier conducts, the coefficient depends on how the relaxation time changes with energy, and not on its length. The second set of values has scattering in proportion to the density of states, which in doped crystals missed measurements by more, nearly always falling short, and sometimes had the wrong sign.", "The highest power factor is sought among the dopings of 10¹⁷ to 10²¹ per cm³ that give the coefficient the carriers' own sign, and leave the Fermi level within 0.5 eV of the gap.", "Doping only moves the Fermi level in the static crystal's bands, which is crude at 10²¹ per cm³. Phonon drag and polarons are left out, and whether the crystal can be so doped or so heated isn't calculated.", "The remaining notes are on the crystal's structure and ground state.", "r²SCAN+rVV10 puts Cu's and Ag's filled d levels too high, so such a compound's gap is typically 0.6 to 1.1 eV too narrow, and can close."], "caution": "Some of these results are doubtful; see the notes after them.", "structure": {"cell": {"a": 4.175, "c": 12.172}, "sites": [["Ag", "1a", 0, 0, 0], ["In", "1d", 0, 0, 0.5], ["In", "2f", 0.5, 0.5, 0.2597], ["P", "2g", 0, 0.5, 0.3795], ["Se", "2g", 0, 0.5, 0.8686]], "relaxed_in": "r²SCAN+rVV10", "starting_structure": "a calculated one, made by putting other elements into a structure from the Materials Project or the Crystallography Open Database and relaxing it with the learned potential PET-OMat"}, "values": {"net_doping_per_cm3": [1e+18, 1e+19, 1e+20, 1e+21], "seebeck_coefficient_microvolt_per_K": {"300 K": [498, 312, 159, 61], "600 K": [641, 444, 257, 109], "900 K": [631, 509, 316, 142]}, "seebeck_coefficient_with_scattering_by_density_of_states_microvolt_per_K": {"300 K": [349, 170, 69, 33], "600 K": [508, 315, 148, 70], "900 K": [-364, 371, 224, 110]}, "seebeck_coefficient_by_axis_microvolt_per_K": {"a": {"300 K": [499, 314, 166, 67], "600 K": [651, 454, 268, 115], "900 K": [654, 518, 324, 146]}, "c": {"300 K": [496, 304, 135, 5], "600 K": [595, 397, 206, 55], "900 K": [502, 455, 262, 105]}}, "conductivity_over_relaxation_time_1e18_per_ohm_m_s": {"300 K": [0.042, 0.4, 3.7, 25], "600 K": [0.032, 0.32, 3.1, 25], "900 K": [0.029, 0.28, 2.7, 24]}, "conductivity_over_relaxation_time_by_axis_1e18_per_ohm_m_s": {"a": {"300 K": [0.048, 0.47, 4.3, 34], "600 K": [0.04, 0.4, 3.8, 33], "900 K": [0.038, 0.36, 3.5, 32]}, "c": {"300 K": [0.028, 0.27, 2.4, 7.7], "600 K": [0.018, 0.17, 1.6, 7.2], "900 K": [0.013, 0.12, 1.1, 6.7]}}, "undoped_seebeck_coefficient_microvolt_per_K": {"600 K": -596, "900 K": -397}, "undoped_seebeck_coefficient_with_scattering_by_density_of_states_microvolt_per_K": {"600 K": -758, "900 K": -489}, "undoped_seebeck_coefficient_by_axis_microvolt_per_K": {"a": {"600 K": -558, "900 K": -361}, "c": {"600 K": -688, "900 K": -483}}, "undoped_conductivity_over_relaxation_time_1e18_per_ohm_m_s": {"600 K": 0.00053, "900 K": 0.021}, "undoped_conductivity_over_relaxation_time_by_axis_1e18_per_ohm_m_s": {"a": {"600 K": 0.00056, "900 K": 0.022}, "c": {"600 K": 0.00047, "900 K": 0.018}}, "undoped_carriers_of_each_sign_per_cm3": {"600 K": 1900000000000000.0, "900 K": 8.2e+16}, "fermi_level_below_the_valence_band_top_eV": {"300 K": [-0.07, 0.0, 0.07, 0.22], "600 K": [-0.23, -0.11, 0.02, 0.2], "900 K": [-0.41, -0.23, -0.05, 0.18]}, "conductivity_mass_in_electron_masses": {"300 K": [0.68, 0.7, 0.77, 1.1], "600 K": [0.87, 0.88, 0.92, 1.1], "900 K": [1.0, 1.0, 1.0, 1.2]}, "seebeck_mass_in_electron_masses": {"300 K": [1.0, 1.1, 1.4, 2.1], "600 K": [1.6, 1.6, 1.7, 2.0], "900 K": [1.8, 1.8, 1.8, 1.9]}, "highest_power_factor_over_relaxation_time_1e10_W_per_m_K2_s": {"300 K": 10, "600 K": 30, "900 K": 48}, "doping_at_that_power_factor_per_cm3": {"300 K": 3e+20, "600 K": 7e+20, "900 K": 8e+20}, "seebeck_coefficient_at_that_power_factor_microvolt_per_K": {"300 K": 107, "600 K": 130, "900 K": 155}, "gap_of_these_bands_eV": 0.92}, "ground_state": {"method": "r²SCAN+rVV10", "program": "dft", "energy_above_hull_meV_per_atom": 12, "magnetic_order": "none"}, "notes_on_the_results": {"notes": ["The bands are r²SCAN's, corrected by a fit to HSE06's own levels at 49 k-points. Near the edges the fit misses a point that is left out of it by about 2 meV, on average.", "The bands have a gap of 0.92 eV, against a gap of 0.44 eV in r²SCAN with spin–orbit coupling. HSE06 was made self-consistent on a thin k-mesh, which can widen a narrow gap by about 0.05 eV.", "The sums count the calculated bands' states within 1.2 eV of the band edges, with BoltzTraP2's limit on the Fermi function's argument (fd._FD_XMAX) set to 60. For the second set, our script finds the mean squared velocity at each energy in bins of 0.005 meV, on up to eight randomly shifted k-meshes.", "BoltzTraP2 interpolated the bands from 367 k-points that symmetry leaves distinct, and misses further points near the edges by about 1 meV. The crystal's lattice planes lie up to 12.2 Å apart, so each k-point near a band edge was put on a line of 12 across the zone, at right angles to those planes. As a check, the sums were repeated with lines of half as many, and with a Fourier series that is smoother from one line to the next, each time with other random shifts. That changes the given tables of Seebeck coefficients and conductivities by 3% or less, with a coefficient's size taken as at least 86 μV/K and at most 500.", "The undoped crystal's own electrons and holes change the coefficient by 10 μV/K or more up to 10¹⁸ per cm³ at 900 K, and the second set's often at heavier doping and lower temperature too. Those values hang on the gap, and on giving electrons and holes the same relaxation time.", "The undoped values hang on the gap, and the coefficient above all on the assumption that electrons and holes have the same relaxation time. At 600 and 900 K they hold only for a perfect crystal, since a real one's defects can outnumber so few carriers. At 300 K so few carriers cross the gap that they aren't given."]}, "run_times": {"this_property": ["r²SCAN single point, 2 runs (8 atoms): 8 s (50 k-points) and 14 s (243 k-points) on 4 vCPUs (AMD EPYC).", "r²SCAN single point with band energies, 2 runs (8 atoms, 128 k-points): 12 s (bands at 3 k-points) and 20 s (bands at 78 k-points) on 4 vCPUs (AMD EPYC).", "r²SCAN+SOC single point with band energies, 7 runs (8 atoms, 100 k-points): from 10 s (bands at 8 k-points) to 37 s (bands at 93 k-points) on 16 vCPUs, summing to 3.2 min.", "r²SCAN+SOC single point with band energies (8 atoms, 100 k-points, bands at 6 k-points): 28 s on 4 vCPUs (AMD EPYC).", "Gaussian-process model of a hybrid's correction to the bands, 3 runs: 1 to 2 s each on 4 vCPUs (AMD EPYC), summing to 5 s.", "HSE06+SOC single point with band energies, 2 runs (8 atoms, 16 k-points, light settings): 2.7 min (bands at 19 k-points) and 7.4 min (bands at 24 k-points) on 16 vCPUs (AMD EPYC).", "BoltzTraP2, band interpolation and Boltzmann transport, 3 runs (8 atoms, 12 bands): from 28 s (367 irreducible k-points) to 43 s (304 irreducible k-points) on 4 vCPUs (AMD EPYC), summing to 1.9 min.", "Together these used 3.8 vCPU-hours."]}}